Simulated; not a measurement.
{"formula": "Fe4Rh15Ir", "space_group": "P4/mmm", "property": "electric field gradients and quadrupole couplings", "method": {"name": "r²SCAN", "program": "dft", "known_error": "These runs use the DFT code's usual PAW data, as the ground state did."}, "notes": ["The gradients are for atoms at rest. Vzz is the tensor's principal value of largest size. A coupling is the size of eQVzz/h, for the isotope's tabulated quadrupole moment Q (Stone, IAEA, INDC(NDS)-0833, 2021). A site's number counts its element's sites in the structure's order.", "Spin–orbit coupling is left out, which can move the gradients at and beside Ir. In our tests it moved some heavy elements' by next to nothing, and Bi's in Bi₂Se₃ by over half.", "The gradients are those of the magnetic state, whose order, uneven filling of the orbitals or slight distortion can give a site a gradient or an asymmetry that the structure's symmetry forbids. Where it makes a site's atoms differ, the largest is given. An NQR line leaves out the hyperfine field of that order, which would split it.", "The remaining notes are on the crystal's structure and ground state.", "r²SCAN puts the magnetic metals Cr, Fe and Co too low in energy beside many of their compounds, so one that has been made can seem unstable, most of all where that element is among its competing phases.", "r²SCAN can give a metal moments that are too large, or that the real one lacks, and can choose the wrong order."], "caution": "Some of these results are doubtful; see the notes after them.", "structure": {"cell": {"a": 3.786, "c": 18.908}, "sites": [["Fe", "2g", 0, 0, 0.2035], ["Fe", "2g", 0, 0, 0.4005], ["Rh", "1c", 0.5, 0.5, 0], ["Rh", "2e", 0, 0.5, 0.5], ["Rh", "2h", 0.5, 0.5, 0.201], ["Rh", "2h", 0.5, 0.5, 0.4002], ["Rh", "4i", 0, 0.5, 0.1005], ["Rh", "4i", 0, 0.5, 0.3006], ["Ir", "1a", 0, 0, 0]], "relaxed_in": "r²SCAN", "starting_structure": "a calculated one from the Alexandria database"}, "values": {"sites": {"Fe1": {"Vzz_1e21_V_per_m2": -0.2, "asymmetry": 0.0}, "Fe2": {"Vzz_1e21_V_per_m2": -0.14, "asymmetry": 0.0}, "Rh1": {"Vzz_1e21_V_per_m2": -0.83, "asymmetry": 0.0}, "Rh2": {"Vzz_1e21_V_per_m2": -0.48, "asymmetry": 0.01}, "Rh3": {"Vzz_1e21_V_per_m2": -0.97, "asymmetry": 0.0}, "Rh4": {"Vzz_1e21_V_per_m2": -0.31, "asymmetry": 0.0}, "Rh5": {"Vzz_1e21_V_per_m2": null}, "Rh6": {"Vzz_1e21_V_per_m2": 1.03, "asymmetry": 0.84}, "Ir": {"Vzz_1e21_V_per_m2": -2.95, "asymmetry": 0.0, "Vzz_axis": "along c", "isotope": "191Ir", "quadrupole_coupling_size_MHz": 58.3, "highest_NQR_line_MHz": 29.1}}}, "ground_state": {"method": "r²SCAN", "program": "dft", "energy_above_hull_meV_per_atom": 21, "magnetic_order": "antiferromagnetic"}, "notes_on_the_results": {"notes": ["In 10²¹ V/m², Vzz comes out as −0.3 (asymmetry 0.33) at Rh5. That isn't given as a value, since it changes much with the k-points.", "At Ir, a coarser mesh of k-points changes the gradient by 6%.", "By Löwdin's projections in the DFT code, Ir's d orbitals hold 7.82 electrons, and dxy + dx²−y² − (dxz + dyz)/2 − dz² is −0.02, with z along the axis of Vzz. These counts move charge from anions to cations, so they compare only between sites with like neighbours, and to about 0.03 electron. A positive imbalance makes Vzz more positive, but uneven p orbitals, which aren't counted, often outweigh it.", "The gradient at Ir is less sure than the known error says.", "At Fe1, Fe2, Rh1, Rh2, Rh3, Rh4 and Rh6, a coarser mesh of k-points may change the gradient by up to a quarter, or by 0.04 × 10²¹ V/m² where it is small.", "Where the asymmetry is near 1, Vzz's sign and axis say little."]}, "run_times": {"this_property": ["r²SCAN single point with electric field gradients (40 atoms, 196 k-points, spin-polarised): 3.5 min on 16 vCPUs (Intel Xeon).", "r²SCAN single point with electric field gradients on a coarser k-mesh as a check (40 atoms, 128 k-points, spin-polarised): 3.3 min on 16 vCPUs (Intel Xeon).", "r²SCAN single point (40 atoms, 392 k-points, spin-polarised): 17 min on 16 vCPUs (Intel Xeon).", "Together these used 6.4 vCPU-hours."]}}